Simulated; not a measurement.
{"formula": "Mg2ZrO4", "space_group": "C2/m", "property": "effective masses", "method": {"name": "r²SCAN without spin–orbit coupling or phonons, as the bare bands' conductivity masses, averaged over each edge's carriers at 300 K", "program": "The DFT code and BoltzTraP2 26.3.1", "known_error": "In our tests against HSE06 with spin–orbit coupling, r²SCAN's mean masses were 8% off for the electrons of 12 semiconductors and 13% off for the holes of nine, which were mostly too light."}, "notes": ["A carrier's mass is the harmonic mean over directions.", "The distance to the next band is the least at one k-point, among the states within 0.1 eV of the edge.", "The remaining notes are on the crystal's structure and ground state.", "The gap in r²SCAN is typically 20 to 30% too narrow, by our tests."], "values": {"electron_mass_mₑ": 0.97, "electron_masses_by_direction_mₑ": {"along b": 0.53, "at 36° from a": 1.2, "at 36° from the normal to the ab plane": 2.4}, "electron_density_of_states_mass_mₑ": 1.0, "effective_density_of_conduction_states_at_300_K_per_cm3": 2.7e+19, "conduction_bottom_at": "Γ", "distance_to_the_next_conduction_band_eV": 0.77, "hole_mass_mₑ": 1.3, "hole_masses_by_direction_mₑ": {"at 29° from the normal to the bc plane": 0.56, "along b": 2.0, "at 29° from c": 8.5}, "hole_density_of_states_mass_mₑ": 1.9, "effective_density_of_valence_states_at_300_K_per_cm3": 6.6e+19, "valence_top_at": "Γ", "distance_to_the_next_valence_band_eV": 0.23}, "structure": {"cell": {"a": 10.951, "b": 3.334, "c": 5.15, "beta": 106.15}, "sites": [["Mg", "4i", 0.3546, 0, 0.4812], ["Zr", "2a", 0, 0, 0], ["O", "4i", 0.1634, 0, 0.3231], ["O", "4i", 0.4485, 0, 0.2081]], "relaxed_in": "r²SCAN", "starting_structure": "a calculated one from the Alexandria database"}, "ground_state": {"method": "r²SCAN", "program": "dft", "energy_above_hull_meV_per_atom": 97, "magnetic_order": "none"}, "run_times": {"this_property": ["r²SCAN single point with band energies, 5 runs (7 atoms, 120 k-points): from 5 s (bands at 168 k-points) to 9 s (bands at 292 k-points) on 4 vCPUs (AMD EPYC), summing to 35 s.", "BoltzTraP2, band interpolation and Boltzmann transport (7 atoms, 4 bands, 694 irreducible k-points): 12 s on 4 vCPUs (Intel Xeon).", "Together these used 3.1 vCPU-minutes."]}}